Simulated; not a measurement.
{"formula": "TmAu3", "space_group": "Pmmn", "property": "relaxed structure and ground state", "method": {"name": "PBE+D3", "program": "our DFT code", "in_general": "The crystal is relaxed with density functional theory in our DFT code, a plane-wave PAW code, using PBE+D3, with spin. That is PBE, a GGA functional, with the D3(BJ) correction for dispersion forces. DFT starts from a learned potential's guess (PET-MAD or PET-OMat) where that lies near the starting structure, and from the starting structure too where the guess goes far. A few collinear magnetic orders are tried wherever a moment survives, and the relaxation keeps the starting symmetry unless such an order lowers it. All this is at 0 K, for perfectly ordered crystals, without zero-point energy, spin–orbit coupling or a Hubbard U.", "caveats": ["Holding 4f in the core can leave false steps in formation energy against La and Lu, which keep it in the valence. We haven't measured them in PBE+D3. A frozen 4f shell overstates the lanthanides' contraction. In our r²SCAN tests against measured cells, insulators' volumes were typically 2% too large with Pr or Nd and 1 to 2% too small with Dy to Tm, against 0.5% too large with Y, La or Lu.", "Our PAW files hold the 4f electrons of Tm in the core, as those of a trivalent ion, so its 4f moments and levels are left out unless a method treats that shell by name."]}, "notes": ["Tm is calculated as trivalent, with its 4f electrons held in the core, so their moment and levels are left out. Its PAW file is pslibrary's, regenerated by Quantum ESPRESSO 7.5's atomic code with an added f projector that was set by agreement with VASP.", "Holding 4f in the core can leave false steps in formation energy against La and Lu, which keep it in the valence. We haven't measured them in PBE+D3. A frozen 4f shell overstates the lanthanides' contraction. In our r²SCAN tests against measured cells, insulators' volumes were typically 2% too large with Pr or Nd and 1 to 2% too small with Dy to Tm, against 0.5% too large with Y, La or Lu."], "values": {"volume_Å3_per_atom": 18.84, "density_g_per_cm3": 16.74, "formation_energy_eV_per_atom": -0.745, "band_gap_eV": 0.0, "magnetic_order_without_4f_moments": "none"}, "structure": {"origin_choice": 2, "cell": {"a": 4.941, "b": 6, "c": 5.085}, "sites": [["Tm", "2a", 0.25, 0.25, 0.1567], ["Au", "2b", 0.25, 0.75, 0.1644], ["Au", "4e", 0.25, 0.5041, 0.6623]], "relaxed_in": "PBE+D3", "starting_structure": "a calculated one from the Materials Project", "before_relaxation": {"space_group": "Pmmn", "origin_choice": 2, "cell": {"a": 4.958, "b": 6.078, "c": 5.097}, "sites": [["Tm", "2a", 0.25, 0.25, 0.1543], ["Au", "2b", 0.25, 0.75, 0.1644], ["Au", "4e", 0.25, 0.5051, 0.6612]]}}, "notes_on_the_results": {"notes": ["Relaxed TmAu₃: space group Pmmn, 8 atoms in the primitive cell, 18.84 Å³ per atom, 16.74 g/cm³", "Neighbours: Tm has 12 Au at 2.94 to 3.02 Å [anticuboctahedron]. Au1 has 8 Au (2 at 2.93, 2 at 2.95 and 4 at 3.03 Å) and 4 Tm (2 at 2.96 and 2 at 3.00 Å) [anticuboctahedron]. Au2 has 8 Au at 2.93 to 3.05 Å and 4 Tm (1 at 2.94, 1 at 2.99 and 2 at 3.02 Å) [anticuboctahedron].", "Formation energy: −0.745 eV per atom, from hcp Tm (space group P6_3/mmc) and fcc Au (space group Fm-3m).", "Magnetism: no moments. No lower state came from starting with parallel spins. Tm's 4f moment is left out, since its 4f electrons are held in the core.", "Band gap (PBE+D3): none, so it is a metal. The density of states at the Fermi level, averaged over about 0.1 eV, is 0.33 per eV per atom."]}, "run_times": {"this_calculation": ["The learned potential PET-OMat, first guess at the structure, which DFT may not use (8 atoms): 9 s on 4 vCPUs (AMD EPYC).", "Our DFT code, PBE+D3 single point, 5 runs (8 atoms): from 4 s (200 k-points, light settings) to 13 s (200 k-points, spin-polarised, light settings) on 4 vCPUs (AMD EPYC), summing to 42 s.", "Our DFT code, PBE+D3 relaxation (8 atoms, 240 k-points, 8 steps): 42 s on 4 vCPUs (AMD EPYC).", "Our DFT code, PBE+D3 relaxation (8 atoms, 588 k-points, 7 steps): 40 s on 16 vCPUs (Intel Xeon).", "Our DFT code, PBE+D3 single point with band energies (8 atoms, 300 k-points, bands at 270 k-points): 21 s on 4 vCPUs (AMD EPYC).", "s-dftd3, D3 dispersion energies at several volumes (8 atoms): 1 s on 4 vCPUs (AMD EPYC).", "Together these used 18 vCPU-minutes."]}}